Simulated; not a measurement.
{"formula": "Na3USn2S6", "space_group": "C2/m", "property": "orbital make-up of the electronic states", "method": {"name": "r²SCAN, with Löwdin's projections of the states", "program": "our DFT code", "known_error": "In our tests on 61 crystals, our DFT code and VASP agreed within 0.05 eV on a centre and 1 point on a share nine times in ten, but another choice of orbitals often changes a share by 10 to 60% of itself, and typically moves a centre by 0.1 eV, or by 0.3 for an early metal's d and 0.7 for a metal's p."}, "notes": ["Our DFT code projects the states on free atoms' orbitals, made orthogonal by Löwdin's method, and our own script averages over energy, so counts and shares are approximate.", "A shell's centre is the mean energy of the middle 80% of its filled states, over all its element's atoms, and its marks are the means around their 10% and 90% points. Its count includes its share of the bonds, so a formally empty shell has one too.", "Energies are from the valence-band top, and states are counted down to −12 eV, or −17 for U 6d, Sn 5s, Sn 5p and S 3p. A shell may have gaps between its marks, so its centre is a mean and needn't be a level. Weight in a distant band can pull a mark far out, and the centre too.", "In reality the 5f states of U are much changed by spin–orbit coupling and by correlation, which are left out, so their figures are only a rough guide.", "The shares of the highest filled and the lowest empty state are means over any states that are degenerate with them. Those within 0.3 eV can differ, since a flatter band nearby can outweigh that state.", "The rest of the states lies in shells that aren't named, such as most elements' outer s, or in no orbital, as between the atoms. Most metals' empty p shells aren't projected on, so their neighbours' counts and shares take in part of that weight.", "The d shell of U is wide enough to take in part of the neighbours' states, so its weight in the filled states can be too high.", "These states are calculated without spin–orbit coupling, which would split Sn 5p.", "The remaining notes are on the crystal's structure and ground state.", "A partly filled 5f shell has several states in r²SCAN, and a calculation can end in one that is up to 0.1 eV per atom above the lowest, with another gap and another ranking of the magnetic orders.", "The ground state's moments on uranium are the spins alone, without the orbital moments that spin–orbit coupling brings. The real moments on uranium, and their order, may be quite different, or they may vanish.", "r²SCAN puts the filled 5f levels of uranium too high and the empty ones too low, so the real gap may be much wider than r²SCAN's.", "With spin–orbit coupling a gap in r²SCAN is usually too narrow, so it needn't be nearer the real one than the gap without.", "r²SCAN can choose the wrong magnetic order, or give one to a crystal that really has none."], "structure": {"cell": {"a": 7.119, "b": 12.343, "c": 6.885, "beta": 110.37}, "sites": [["Na", "2a", 0, 0, 0], ["Na", "4g", 0, 0.3279, 0], ["U", "2d", 0, 0.5, 0.5], ["Sn", "4h", 0, 0.1654, 0.5], ["S", "4i", 0.2672, 0, 0.7255], ["S", "8j", 0.2314, 0.3457, 0.73]], "relaxed_in": "r²SCAN", "starting_structure": "a calculated one from the Alexandria database"}, "values": {"filled_shells": {"U 6d": {"electrons_per_atom": 2.6, "centre_eV": null, "lower_mark_eV": null, "upper_mark_eV": -1.0}, "U 5f": {"electrons_per_atom": 2.8, "centre_eV": -1.21, "lower_mark_eV": -2.6, "upper_mark_eV": -0.4}, "Sn 5s": {"electrons_per_atom": 1.9, "centre_eV": -5.03, "lower_mark_eV": -8.5, "upper_mark_eV": -0.4}, "Sn 5p": {"electrons_per_atom": 1.6, "centre_eV": null, "lower_mark_eV": null, "upper_mark_eV": -2.5}, "S 3p": {"electrons_per_atom": 4.7, "centre_eV": -2.64, "lower_mark_eV": -4.5, "upper_mark_eV": -1.4}}, "shares_within_0.3_eV_of_the_valence_band_top_percent": {"S 3p": 47, "Sn 5s": 27, "U 5f": 19, "U 6d": 3, "Sn 5p": 1, "the rest": 3}, "shares_within_0.3_eV_of_the_conduction_band_bottom_percent": {"U 5f": 74, "S 3p": 19, "Sn 5p": 1, "Sn 5s": 1, "the rest": 4}, "shares_of_the_highest_filled_state_percent": {"S 3p": 49, "Sn 5s": 26, "U 5f": 23, "the rest": 1}, "shares_of_the_lowest_empty_state_percent": {"U 5f": 72, "S 3p": 22, "Sn 5p": 1, "the rest": 5}}, "ground_state": {"method": "r²SCAN", "program": "our DFT code", "energy_above_hull_meV_per_atom": 26, "magnetic_order": "antiferromagnetic"}, "notes_on_the_results": {"notes": ["Part of U 6d lies far down, among the s bands, which pull its lower mark down to −12.6 eV, and can pull its centre too, which comes out at −4.99 eV, so neither is given as a value.", "Part of Sn 5p lies far down, among the s bands, which pull its lower mark down to −12.4 eV, and can pull its centre too, which comes out at −4.63 eV, so neither is given as a value."]}, "run_times": {"this_property": ["Our DFT code, r²SCAN single point with density of states (24 atoms, 60 k-points, 360-point k-mesh for the density of states, spin-polarised): 2.2 min on 16 vCPUs (AMD EPYC)."]}}